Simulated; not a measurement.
{"formula": "Li3PO4", "space_group": "Pmn2_1", "property": "point defect", "of": {"defect": "interstitial Cu"}, "method": {"name": "r²SCAN supercell at one k-point, searched from several starting structures in PBEsol, corrected for its size, and set against HSE06's band edges", "program": "VASP 6.6.1, with our DFT code for the band edges and the permittivity, and pydefect 0.10.1 for the correction"}, "notes": ["Charges from +3 to −1 were calculated, in a supercell of 128 atoms whose images lie 11.4 Å apart. There, at one mean-value k-point, away from Γ, VASP relaxed 13 defect structures with PBEsol, and then, with r²SCAN, the best at each charge that the defect held. A relaxation stops, often at its first step in the second functional, once it is predicted to gain under 4 meV more in the first or 8 meV in the second, and that gain is counted. One that runs out of steps may have up to 50 meV left. The size correction (after Kumagai and Oba) uses a static permittivity of 5.0 to 5.7 by axis.", "Each charge's spin was chosen at a k-point that splits degenerate levels, and in PBEsol unless another came close there, so a higher one may be the true one. Only its likeliest places were calculated, so a lower one may have been missed. Only the nearest neighbours are listed, so longer bonds may be left out.", "The remaining notes are on the crystal's structure and ground state.", "The gap in r²SCAN is typically 20 to 30% too narrow, by our tests."], "caution": "Some of these results are doubtful; see the notes after them.", "structure": {"cell": {"a": 6.086, "b": 5.213, "c": 4.83}, "sites": [["Li", "2a", 0, 0.1581, 0], ["Li", "4b", 0.2473, 0.3272, 0.5009], ["P", "2a", 0, 0.8254, 0.509], ["O", "2a", 0, 0.1065, 0.4072], ["O", "2a", 0, 0.8198, 0.8285], ["O", "4b", 0.2082, 0.6865, 0.4026]], "relaxed_in": "r²SCAN", "starting_structure": "a measured one from the Crystallography Open Database"}, "values": {"stable_charges": null, "transition_levels": null, "formation_energy_with_fermi_level_at_valence_band_top_eV": null, "formation_energy_with_fermi_level_in_mid_gap_eV": null}, "ground_state": {"method": "r²SCAN", "program": "our DFT code", "energy_above_hull_meV_per_atom": 0, "magnetic_order": "none"}, "notes_on_the_results": {"notes": ["The band edges are HSE06's, by our DFT code, 8.0 eV apart. Aligned by the mean electrostatic potential, HSE06's valence-band top lies 0.87 eV below r²SCAN's, and its conduction-band bottom 0.32 eV above r²SCAN's, whose gap is 6.82 eV with the supercell's settings. Unless it is said below, a deep level stays put while those edges move, so its depth changes by that edge's shift.", "The defect's levels aren't settled, since at a charge of +3 a run didn't finish or didn't settle.", "The study goes on without counting those runs of the defect, so none of the numbers below is settled. As the Fermi level rises through the gap, the defect's charge goes from +2 to +1, then 0, then −1. (+2/+1) lies 1.43 eV above the valence-band top and 6.58 eV below the conduction-band bottom. (+1/0) lies 6.29 eV above the valence-band top and 1.73 eV below the conduction-band bottom. (0/−1) lies 6.56 eV above the valence-band top and 1.45 eV below the conduction-band bottom.", "At a charge of +1, it has 2 O at 1.86 to 1.90 Å, and one Li atom has moved 1.5 Å away from it. At a charge of 0, with one unpaired electron and 54% of the atoms' spin on one Cu, it has 2 O at 1.96 to 2.36 Å and 2 Li at 2.21 to 2.34 Å, and one Li atom has moved 1.3 Å away from it. At a charge of +2, with one unpaired electron and 64% of the atoms' spin on one Cu, it has 5 O at 2.00 to 2.12 Å and 3 Li at 2.30 to 2.44 Å, and one Li atom has moved 0.8 Å away from it. At a charge of −1, it has 1 O at 1.86 Å, 2 Li at 2.18 to 2.24 Å and 1 P at 2.22 Å, and one Li atom has moved 0.9 Å away from it.", "Formation energy, not settled: 3.71 eV with the Fermi level in mid-gap (−1.73 eV at the valence-band top and 4.54 eV at the conduction-band bottom), under the conditions of growth that favour the defect most, with a chemical potential, counted from the element at 0 K, of 0.00 eV for Cu, in equilibrium with elemental Cu. Where the energy is below zero, the defect would form until it had moved the Fermi level.", "At a charge of 0 the defect can capture a hole from the valence-band top, which frees 6.29 eV. Its luminescence isn't settled, since its levels aren't, so these numbers are only for information. The atoms then move, by 3.6 amu^½ Å in mass-weighted distance, and give 1.89 eV to phonons, so the emission peaks at 4.40 eV. Of that relaxation, 0.43 eV is the correction for the cell's size, mostly for the ions' polarisation beyond it. The motion and its forces are only those within the cell. By the forces that set off that motion, the phonons' mean energy is 63 meV, and so the Huang–Rhys factor is 30. That makes the band 0.81 eV wide at half its height in the cold, and 0.89 eV at 300 K. The two states' parabolas cross 2.6 eV up, which is the classical barrier to capture without light. Any error in HSE06's gap passes into these energies.", "At a charge of +3 at least one starting structure didn't settle, or rearranged the whole cell, and is left out. Where Cu has a partly filled d or f shell, its levels are less sure, since r²SCAN misplaces such a shell."], "on_the_method": {"known_error": "This sort of defect wasn't checked systematically, but donors' levels deeper than 0.1 eV were 0.4 eV from measured ones on average, and anion vacancies' 0.6 eV; formation energies were 0.5 eV off for Schottky and Frenkel pairs, nearly all in halides, and a like calculation of neutral oxygen vacancies was 0.8 eV off."}}, "run_times": {"this_property": ["Our DFT code, r²SCAN single point (16 atoms, 72 k-points): 5 s on 4 vCPUs (AMD EPYC 9R45).", "Our DFT code, HSE06 single point with band energies (16 atoms, 36 k-points, bands at 4 k-points): 35 s on 16 vCPUs (AMD EPYC).", "Our DFT code, r²SCAN single point with band energies (16 atoms, 108 k-points, bands at 4 k-points): 9 s on 4 vCPUs (AMD EPYC).", "Our DFT code, r²SCAN DFPT Γ-point phonons, permittivity and Born charges with their ground state (16 atoms, 72 k-points, further k-points of its own for the field's response): 23 s on 16 vCPUs (AMD EPYC).", "pydefect, finite-size charge corrections, 16 runs: 2 to 3 s each on 4 vCPUs (AMD EPYC), summing to 36 s.", "Its runs, timed or not, include those on the perfect crystal, and any on an element, but not those behind its hull of competing phases."]}}